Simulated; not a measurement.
{"formula": "Nb5GaSi2", "space_group": "I4/mcm", "property": "electric field gradients and quadrupole couplings", "method": {"name": "r²SCAN", "program": "dft", "known_error": "In our tests on 74 crystals, 83 quadrupole couplings of various elements lay typically 10% from the measured ones, and within 25% four times in five, though small ones can be far off."}, "notes": ["The gradients are for atoms at rest. Vzz is the tensor's principal value of largest size. A coupling is the size of eQVzz/h, for the isotope's tabulated quadrupole moment Q (Stone, IAEA, INDC(NDS)-0833, 2021). A site's number counts its element's sites in the structure's order."], "caution": "Some of these results are doubtful; see the notes after them.", "values": {"sites": {"Nb1": {"Vzz_1e21_V_per_m2": 4.15, "asymmetry": 0.0, "isotope": "93Nb", "quadrupole_coupling_size_MHz": 32.1, "highest_NQR_line_MHz": 5.36}, "Nb2": {"Vzz_1e21_V_per_m2": 1.52, "asymmetry": 0.09, "isotope": "93Nb", "quadrupole_coupling_size_MHz": 11.8, "highest_NQR_line_MHz": 1.96}, "Ga": {"Vzz_1e21_V_per_m2": 4.25, "asymmetry": 0.0, "Vzz_axis": "along c (towards a neighbouring Ga)", "isotope": "69Ga", "quadrupole_coupling_size_MHz": 17.6, "highest_NQR_line_MHz": 8.79}, "Si": {"Vzz_1e21_V_per_m2": 2.98, "asymmetry": 0.35}}}, "structure": {"cell": {"a": 10.116, "c": 5.092}, "sites": [["Nb", "4b", 0, 0.5, 0.25], ["Nb", "16k", 0.0774, 0.2237, 0], ["Ga", "4a", 0, 0, 0.25], ["Si", "8h", 0.1638, 0.6638, 0]], "relaxed_in": "r²SCAN", "starting_structure": "a guess, made by putting other elements into another crystal's structure, and relaxing or resizing it with learned potentials"}, "ground_state": {"method": "r²SCAN", "program": "dft", "energy_above_hull_meV_per_atom": 70, "magnetic_order": "none"}, "notes_on_the_results": {"notes": ["By Löwdin's projections, Ga's p orbital along the axis of Vzz holds 0.74 electrons, and the two across it 0.87 each on average. These counts move charge from anions to cations, so they compare only between sites with like neighbours, and to about 0.03 electron. In our tests an imbalance of under 0.2 electron followed the gradient poorly.", "At Nb1, Nb2 and Si, a coarser mesh of k-points may change the gradient by up to a quarter, or by 0.04 × 10²¹ V/m² where it is small.", "The remaining notes are on the crystal's structure and ground state.", "The crystal lies 70 meV per atom above another structure of this formula, one from Alexandria in space group I4/mcm too but with its atoms arranged differently."]}, "run_times": {"this_property": ["r²SCAN single point with electric field gradients (16 atoms, 1,029 k-points): 19 s on 16 vCPUs (Intel Xeon).", "r²SCAN single point with electric field gradients (16 atoms, 360 k-points): 30 s on 4 vCPUs (Intel Xeon).", "r²SCAN single point (16 atoms, 360 k-points): 44 s on 4 vCPUs (Intel Xeon).", "Together these used 10 vCPU-minutes."]}}